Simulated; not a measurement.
{"formula": "Na3Cr2SbS6", "space_group": "C2/m", "property": "refractive index and optical absorption", "method": {"name": "r²SCAN by independent particles, moved to HSE06's gap, without excitons, local fields, phonons or spin–orbit coupling", "program": "dft", "known_error": "We have no test on magnets, and in our tests on 54 other crystals with direct gaps over 1.2 eV, it missed the refractive index measured below the gap by 3% on average."}, "notes": ["In a magnet one shift for all transitions is crude, and those within an ion's own shell, which colour many such crystals, are missing. If p, d or f levels of Sb form a band edge, spin–orbit coupling mixes them, which can brighten a weak or forbidden transition, though not one that parity forbids, and can shrink the spread between polarisations.", "HSE06 can open a false gap in a magnetic chalcogenide, pnictide or intermetallic compound of V, Cr, Fe, Co or Ni that is really a metal, or make a real gap far too wide: in one of our tests three times the measured one.", "The onsets share the error of HSE06's gap. In our tests on 44 magnetic insulators of 3d metals, HSE06 missed the measured gap, mostly an edge of absorption, by 0.7 eV on average, and was usually too wide.", "Coordinates of k are in the reciprocal axes of the conventional cell.", "The remaining notes are on the crystal's structure and ground state.", "r²SCAN can choose the wrong magnetic order, or give one to a crystal that really has none."], "caution": "Some of these results are doubtful; see the notes after them.", "values": {"refractive_index_at_long_wavelengths": 2.76, "electronic_permittivity": 7.63, "refractive_index_at_589_nm": 2.75, "refractive_index_at_589_nm_by_polarisation": {"nearly perpendicular to the ab plane": 2.55, "at 8° from a": 2.84, "along b": 2.86}, "birefringence_at_long_wavelengths": 0.358, "birefringence_at_589_nm": 0.316, "abbe_number": null, "onset_of_direct_absorption_at_1_per_μm_eV": 1.44, "onset_above_band_gap_eV": 0.14, "onset_of_direct_absorption_at_10_per_μm_eV": 3.04, "direct_absorption_at_589_nm_per_μm": 4.0, "efficiency_of_an_ideal_solar_cell_0.5_μm_thick_by_direct_absorption_percent": 22.5}, "structure": {"cell": {"a": 6.42, "b": 11.133, "c": 6.898, "beta": 108.35}, "sites": [["Na", "2a", 0, 0, 0], ["Na", "4g", 0, 0.34, 0], ["Cr", "4h", 0, 0.1673, 0.5], ["Sb", "2d", 0, 0.5, 0.5], ["S", "4i", 0.2087, 0, 0.7094], ["S", "8j", 0.2485, 0.1811, 0.2908]], "relaxed_in": "r²SCAN", "starting_structure": "a calculated one from the Alexandria database"}, "ground_state": {"method": "r²SCAN", "program": "dft", "energy_above_hull_meV_per_atom": 57, "magnetic_order": "ferromagnetic", "kind_of_order_is_decided_in_this_method": false}, "notes_on_the_results": {"notes": ["Every transition is moved up by 0.65 eV, which makes the least direct gap 1.37 eV, as in HSE06. The band gap in HSE06 is 1.30 eV, and without phonons nothing is absorbed between the two.", "The transition across r²SCAN's least direct gap, at the zone-boundary point k = (0, 0, 0.5), is weak: its Kane energy 2|p|²/m is 0.26 eV, as a mean over polarisations. The first transition at that point whose mean Kane energy is 1 eV or more lies 1.82 eV higher.", "Some polarisation reaches 1 per μm at 1.38 eV, and at 1.60 eV all of them do, a spread of 0.22 eV. The first polarisation lies at 20° from a and the last at 29° from c, 80° apart.", "Up to 8 eV, the mean ε₂, smoothed by 0.1 eV, has peaks of 2.6 at 1.8 eV, 10 at 3.8 eV and 11 at 5.1 eV.", "Light of 589 nm lies above the direct gap, so the index there is the real part of a complex one, which we haven't tested and which can change fast with the wavelength. The mean index rises by 0.4186 from 656 to 486 nm, for an Abbe number of 4.2, which doesn't count, since the crystal absorbs at or near those wavelengths.", "Sunlight (AM1.5G) offers 35.9 mA/cm² above the band gap of 1.30 eV, of which a film 500 nm thick on a mirror, with no reflection at its front, absorbs 24.7 by direct transitions. With only the radiative loss of a perfect absorber with that gap, a film's efficiency would be 22.5%.", "The remaining notes are on the crystal's structure and ground state.", "The magnetic order is undecided, since the lowest states are too close to rank with confidence.", "The gap depends on the order: in r²SCAN and on the same k-points, another state, with opposed spins and no net moment, has a gap that is 0.24 eV wider.", "Without a U, the gap in r²SCAN of a compound with moments on an open d shell can be several times too narrow."]}, "run_times": {"this_property": ["HSE06 single point with band energies (12 atoms, 36 k-points, bands at 5 k-points, spin-polarised): 2.2 min on 16 vCPUs (Intel Xeon).", "r²SCAN single point with independent-particle optics (12 atoms, 192 k-points, 48-point k-mesh for the optics, 112 bands, k·p interpolation between the k-points, spin-polarised): 48 s on 16 vCPUs (Intel Xeon).", "r²SCAN single point with independent-particle optics (12 atoms, 192 k-points, 1 k-point for the optics, 28 empty bands, spin-polarised): 2.0 min on 16 vCPUs (Intel Xeon).", "Together these used 79 vCPU-minutes."]}}